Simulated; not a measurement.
{"material": "amorphous AlN", "defect": "interstitial Li", "method": "These results are calculated by density functional theory, in the hybrid HSE06 unless a key names another functional. The film is modelled by 6 periodic cells, with no surface, which were chosen from 12 for a low energy and a wide gap. First the learned potential PET-MAD-S 1.6 quenched them from the melt at about 100 K/ps, with springs to keep hot anions from pairing. r²SCAN then aged each by keeping whichever of over 100 local disturbances lowered it, and r²SCAN+rVV10 relaxed it to zero stress. Plain r²SCAN then relaxed its atoms once more. Each site is a random hollow of a cell. The film only relaxes about the defect, and isn't melted or annealed with it, so an impurity that was there during growth may be bonded otherwise. The search can move the defect by a bond or more, and to another place at each charge. Our plane-wave PAW DFT code relaxed each charge at fixed volume and spin, first in r²SCAN (500 eV) from distorted starts and from the neighbouring charges' structures, and then in HSE06 (450 eV) from the best of those, at the k-point (¼, ¼, ¼), with Γ too for the band edges. Spin–orbit coupling and zero-point motion are left out. Charged cells have Kumagai and Oba's correction, and vertical levels that of Gake et al., both in our own code, with the film's dielectric constants from perturbation theory in r²SCAN, at Γ in one to three of its cells.", "known_error": "In our tests, mostly on vacancies, H and main-group guests in oxides and nitrides, a site's thermodynamic level in HSE06 moved by 0.05 eV in VASP at the same structures (root mean square), by 0.2 in a cell four times as large, and by 0.2 with 60% more starts, which moved a mean of six sites by 0.1. Most hardly moved, and a few by 1 eV or more. Those starts moved HSE06's vertical levels by 0.4 eV, and formation energies in both HSE06 and r²SCAN by 0.2, apart from two sites in Si₃N₄. Where we compared them, HSE06's gaps of such cells lay from about 1.5 eV under measured ones (SiO₂ and AlN) to about 1 over (Nb₂O₅), so whether a level near an edge is in a real film's gap isn't settled.", "check_against_measurements": "We found no measured level of an identified defect in an amorphous nitride. In HSE06, eleven vertical levels in amorphous oxides were 0.9 eV from measured absorption, photoemission and detrapping energies (root mean square), which misses our bar of 0.6, though an absorption also has the attraction that these leave out. The error in a change was 1.2 eV, against 2.1 for predicting none. HSE06's thermodynamic levels in two silicate glasses failed against redox potentials in melts: under 80% of pairs were in order, and changes were worse than predicting none. A melt compensates each charge and these cells don't, and the errors follow the defect's charge, by about 1 eV for each unit.", "definitions": "A level is the Fermi level at which two relaxed charges are equal in energy, whatever barrier lies between them. A vertical level keeps the atoms of its first charge, and has no attraction between electron and hole. Each method's edges are its own highest filled and lowest empty levels of the same cell with nothing added. They can be tail states, and they and the film's own traps can lie on the miscoordinated atoms that a fast quench leaves. U is the level at which a charge gains an electron less that at which it loses one. It is given only at sites where every carrier is on or beside the defect, and the spin on the Li changes in both steps with no bond between anions made or broken, so its mean needn't be the difference of the mean levels. A carrier counts as spread if under about half of it lies in a sphere of 15 atoms' volume. So small a cell can't hold a shallow, hydrogen-like state. A state with no unpaired electron is spin-restricted. Each method has its own state of each charge, which is the lowest that it found, except that one with a spread carrier has to be 0.7 eV lower to count, and one with a carrier trapped elsewhere 0.5 eV. Charges that weren't tried can be lower, as the film itself can trap further carriers. A bond is any contact within 0.45 Å of the covalent radii's sum that no third atom bridges at over 80°. Formation energies have the Fermi level at the method's own valence edge, and exchange atoms with bcc Li. They leave out what the glass itself gained, where undoing the defect shows a gain. If the Li held all the change, its formal valence would be the charge. An atom's spin or share is that in its Voronoi cell.", "charges_tried": ["+1", "0"], "site": "3 of 6", "place_angstrom": [0.47, 4.05, 4.86], "the_host_cells_atoms_by_number_of_bonds_in_r2scan": {"Al": {"4": 52, "5": 2}, "N": {"3": 3, "4": 48, "5": 3}}, "structure_before_relaxing_made_from_the_r2scan_host": {"lattice_angstrom": [[10.705, 0.008, -0.05], [0.007, 10.596, -0.036], [-0.052, -0.034, 10.426]], "positions_angstrom": {"Al1": [0.18, 5.6, 6.19], "Al2": [9.74, 8.95, 0.03], "Al3": [0.81, 7.41, 4.49], "Al4": [8.64, 6.79, 5.51], "Al5": [7.85, 10.58, 8.71], "Al6": [9.98, 5.23, 3.28], "Al7": [3.62, 3.82, 0.92], "Al8": [7.0, 4.4, 2.62], "Al9": [1.84, 9.58, 0.05], "Al10": [10.07, 8.92, 7.12], "Al11": [5.59, 8.86, 8.34], "Al12": [6.46, 2.64, 7.84], "Al13": [5.96, 7.33, 3.9], "Al14": [3.19, 8.7, 2.7], "Al15": [0.47, 6.68, 9.17], "Al16": [4.3, 9.15, 5.43], "Al17": [2.91, 1.41, 4.51], "Al18": [7.41, 5.04, 7.98], "Al19": [2.12, 4.31, 3.84], "Al20": [-0.01, 2.29, 3.28], "Al21": [10.33, 1.39, 9.77], "Al22": [5.8, 7.03, 6.64], "Al23": [6.03, 1.78, 0.34], "Al24": [1.86, 9.56, 5.66], "Al25": [9.73, 3.55, 8.34], "Al26": [4.44, 5.4, 8.62], "Al27": [6.27, 4.8, 10.29], "Al28": [8.94, 8.24, 2.96], "Al29": [2.64, 1.92, 9.81], "Al30": [7.32, 9.58, 5.58], "Al31": [3.19, 8.3, 8.06], "Al32": [1.85, 4.06, 8.41], "Al33": [8.57, 0.94, 3.85], "Al34": [0.53, 4.23, 0.77], "Al35": [9.81, 0.95, 6.47], "Al36": [3.13, 6.24, 6.01], "Al37": [1.28, 0.94, 7.89], "Al38": [5.68, 10.45, 3.06], "Al39": [5.76, 1.91, 4.73], "Al40": [8.4, 3.54, 5.39], "Al41": [3.64, 7.24, 0.07], "Al42": [3.62, 3.23, 6.63], "Al43": [4.62, 9.96, 0.2], "Al44": [8.93, 6.2, 0.75], "Al45": [4.25, 5.97, 2.02], "Al46": [0.58, 10.03, 2.76], "Al47": [4.13, 0.78, 7.37], "Al48": [8.62, 3.26, 1.11], "Al49": [0.91, 7.22, 1.64], "Al50": [5.06, 4.71, 4.13], "Al51": [3.23, 1.11, 2.06], "Al52": [6.83, 8.67, 0.51], "Al53": [8.11, 7.39, 8.66], "Al54": [8.48, 0.32, 1.46], "N55": [9.85, 3.17, 10.23], "N56": [0.58, 10.27, 6.71], "N57": [6.72, 3.4, 0.99], "N58": [0.59, 3.99, 2.74], "N59": [9.0, 1.91, 2.27], "N60": [4.45, 5.41, 0.15], "N61": [7.79, 5.81, 9.69], "N62": [6.46, 10.6, 1.27], "N63": [7.19, 8.9, 9.14], "N64": [4.9, 6.19, 5.27], "N65": [6.61, 1.32, 9.07], "N66": [4.46, 1.24, 3.45], "N67": [10.4, 7.02, 3.04], "N68": [0.54, 9.0, 1.15], "N69": [2.75, 3.11, 5.08], "N70": [5.2, 2.13, 6.54], "N71": [2.11, 7.81, 9.44], "N72": [4.82, 8.82, 3.64], "N73": [5.82, 8.92, 6.45], "N74": [8.43, 8.01, 1.15], "N75": [1.66, 8.97, 3.89], "N76": [5.11, 8.23, 0.43], "N77": [7.69, 7.96, 4.39], "N78": [6.9, 0.4, 4.43], "N79": [9.37, 5.09, 5.05], "N80": [5.91, 5.89, 2.78], "N81": [3.18, 10.01, 1.32], "N82": [4.1, 2.0, 0.57], "N83": [2.02, 3.67, 10.25], "N84": [10.42, 1.91, 7.93], "N85": [4.74, 7.16, 8.19], "N86": [9.12, 0.07, 10.19], "N87": [3.3, 0.11, 5.81], "N88": [2.81, 7.11, 1.82], "N89": [0.28, 5.02, 7.99], "N90": [6.64, 3.56, 4.31], "N91": [1.51, 1.14, 3.07], "N92": [8.14, 3.51, 7.27], "N93": [2.87, 8.1, 6.28], "N94": [10.35, 7.49, 5.97], "N95": [7.57, 6.6, 7.03], "N96": [9.39, 10.05, 2.99], "N97": [3.17, 4.89, 7.42], "N98": [8.66, 4.9, 2.04], "N99": [3.66, 4.38, 2.74], "N100": [1.35, 0.59, 9.76], "N101": [5.85, 4.27, 8.54], "N102": [9.58, 2.03, 4.94], "N103": [4.12, 9.98, 8.68], "N104": [2.76, 2.12, 7.95], "N105": [9.89, 8.01, 8.79], "N106": [0.11, 6.04, 0.43], "N107": [8.57, 10.18, 6.89], "N108": [1.65, 5.79, 4.98], "Li109": [0.47, 4.05, 4.86]}}, "gap_in_hse06_ev": 3.42, "gap_in_r2scan_ev": 2.65, "levels": [{"charges": "+1/0", "above_valence_edge_in_hse06_ev": 2.75, "below_conduction_edge_in_hse06_ev": 0.68, "above_valence_edge_in_r2scan_ev": 2.09, "notes_on_hse06": ["Here a carrier lies mainly on the film's atoms beyond the defect's first neighbours at charge 0, in a trap that the film has anyway or that the defect made."]}], "states_in_hse06": [{"charge": "+1", "unpaired_electrons": 0, "lowest_of_the_charges_tried_at_fermi_levels": "below 2.75 eV", "formation_energy_in_r2scan_ev": -2.1, "correction_included_in_hse06_ev": 0.24, "bonds_of_the_added_Li": "N at 1.99, N at 2.06, N at 2.31, Al at 2.86 Å", "unpaired_electrons_tried_in_either_method": [0], "starts": {"HSE06": 1, "r²SCAN": 7}, "largest_force_ev_per_angstrom": 0.012, "relaxed_positions_of_atoms_that_moved_over_0.15_angstrom": {"N69": [2.42, 3.01, 5.17], "Li109": [0.58, 2.85, 5.92]}}, {"charge": "0", "unpaired_electrons": 1, "carriers": "some trapped elsewhere in the film", "lowest_of_the_charges_tried_at_fermi_levels": "above 2.75 eV", "formation_energy_in_r2scan_ev": -0.01, "bonds_of_the_added_Li": "N at 1.92, N at 2.02, N at 2.27, Al at 2.83 Å", "atoms_with_most_spin": [{"atom": "Al50", "spin": 0.33, "from_the_added_atom_angstrom": 5.2, "bonds": "N at 1.89, N at 1.99, N at 2.02, N at 2.20 Å"}, {"atom": "Al42", "spin": 0.18, "from_the_added_atom_angstrom": 3.2, "bonds": "N at 1.87, N at 1.92, N at 1.96, N at 2.04 Å"}], "unpaired_electrons_tried_in_either_method": [1], "starts": {"HSE06": 2, "r²SCAN": 13}, "largest_force_ev_per_angstrom": 0.021, "relaxed_positions_of_atoms_that_moved_over_0.15_angstrom": {"Al42": [3.59, 3.27, 6.45], "Al50": [5.1, 4.71, 4.3], "N64": [4.95, 6.33, 5.28], "N69": [2.26, 2.93, 5.18], "Li109": [0.5, 2.85, 5.94]}}]}